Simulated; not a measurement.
{"formula": "RbBiCr4O14", "space_group": "P2_1/c", "property": "band gap", "method": {"name": "HSE06, without phonons or spin–orbit coupling, but for the values that name the coupling", "program": "dft", "known_error": "We have no test on chromates, and in our tests on 35 oxides of other early transition metals with wide gaps, HSE06 lay 1.0 eV above the measured edge of absorption on average."}, "notes": ["The chromate ion also absorbs light below this gap, by an excitation within the ion, so the gap is no edge of absorption.", "HSE06's band edges were sought on its k-mesh, at points where the ground state's bands lie at or near their edges, and where its own levels pointed to a narrower gap. So a place that symmetry doesn't fix is usually taken from those bands, and is only rough.", "The change that spin–orbit coupling makes to the gap is from HSE06 made self-consistent with it.", "Coordinates of k are in the reciprocal axes of the conventional cell."], "values": {"band_gap_eV": 3.42, "gap_type": "indirect", "valence_top_at": "zone-boundary point k = (0.5, 0.5, −0.5)", "conduction_bottom_at": "zone-boundary point k = (0.5, 0, 0)", "least_direct_gap_eV": 3.46, "least_direct_gap_at": "near k = (0.5, 0, −0.33)", "band_gap_with_spin_orbit_eV": 3.33, "gap_type_with_spin_orbit": "indirect, but nearly direct", "least_direct_gap_with_spin_orbit_eV": 3.36}, "structure": {"cell": {"a": 8.88, "b": 17.04, "c": 8.3, "beta": 91.71}, "sites": [["Rb", "4e", -0.0029, 0.1234, 0.2639], ["Bi", "4e", 0.4913, 0.1245, 0.2911], ["Cr", "4e", 0.2341, 0.0518, 0.6315], ["Cr", "4e", 0.2695, 0.7033, 0.8377], ["Cr", "4e", 0.2846, 0.1845, 0.9159], ["Cr", "4e", 0.2984, 0.5589, 0.5871], ["O", "4e", 0.0566, 0.0476, 0.6387], ["O", "4e", 0.1267, 0.7066, 0.9466], ["O", "4e", 0.126, 0.2217, 0.8736], ["O", "4e", 0.1637, 0.5176, 0.4907], ["O", "4e", 0.2243, 0.6444, 0.6706], ["O", "4e", 0.2794, 0.1, 0.4705], ["O", "4e", 0.3035, 0.5369, 0.1335], ["O", "4e", 0.2933, 0.1607, 0.1086], ["O", "4e", 0.308, 0.7071, 0.2755], ["O", "4e", 0.3096, 0.1007, 0.7994], ["O", "4e", 0.3663, 0.5016, 0.7269], ["O", "4e", 0.4099, 0.6643, 0.9348], ["O", "4e", 0.4172, 0.2449, 0.8711], ["O", "4e", 0.4299, 0.5839, 0.4642]], "relaxed_in": "r²SCAN", "starting_structure": "a measured one from the Crystallography Open Database"}, "ground_state": {"method": "r²SCAN", "program": "dft", "energy_above_hull_meV_per_atom": 1, "band_gap_eV": 2.45, "band_gap_with_spin_orbit_eV": 2.39, "magnetic_order": "none"}, "run_times": {"this_property": ["HSE06 single point with band energies, 2 runs (80 atoms, 4 k-points): 57 s (bands at 7 k-points) and 73 s (bands at 3 k-points) on 32 vCPUs.", "HSE06+SOC single point with band energies (80 atoms, 4 k-points, bands at 3 k-points): 14 min on 32 vCPUs (Intel Xeon).", "Together these used 8.5 vCPU-hours."]}}